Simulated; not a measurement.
{"material": "amorphous SiO₂/largely crystalline HfO₂ with an oxide layer of 50% Hg and 50% Yb", "family": "dipole layers between amorphous silica and largely crystalline hafnia", "design": {"dopant": "Yb", "codopant": "Hg", "share": 50}, "added_cations_1e14_per_cm2": {"Hg": 3.63, "Yb": 3.63}, "method": "Learned potentials made this structure. NEP89 quenched the two films, and PET-MAD relaxed them, and then, with every mass set to 25 u, melted the middle of the stack at 5000 K, held it at 3200 K for 4.5 ps, cooled it to 1400 K in 9 ps and then to 100 K, and relaxed it. r²SCAN in VASP at 420 eV (PAW, Γ point, dipole correction) then relaxed it for up to 12 steps, towards 0.12 eV/Å. Atoms tagged 0 stayed where the potentials put them, and those tagged 2 moved as one body. A threshold shift is the vacuum step of a blank, which is the same stack with a layer of HfO₂, less this stack's. The learned potential is poor for open 4f shells, so it melted Lu in place of Yb, and only the DFT relaxation tells the two apart. There Yb is trivalent, with its 4f electrons held in the core, so their levels are left out of the gap. Our DFT code has no PAW file of Eu, Gd or Yb with 4f in the core, so VASP calculated these cells. The undoped ones are our DFT code's.", "check_against_measurements": "This method missed its check: for six elements, differences between mean shifts were 0.32 V off, where 0.25 was allowed and predicting no change gives 0.44. That supports a large change's direction, and not its size. The other quantities are unchecked. No measured shift was compared for Hg. No measured shift was compared for Yb.", "limits": "There is no silicon channel, gate metal or fixed charge, and the layer was put at the interface by hand. The potentials have no explicit long-range electrostatics. PET-MAD's energies favour large dipoles more than r²SCAN's do, so it probably exaggerates differences between layers. The slab's free faces can set its gap. The melt's height is fixed by an assumed volume for each oxide, which the added thickness mostly repeats.", "note": "This is one small glass. Its step scatters from glass to glass by 0.6 to 1.2 V, depending on the layer, so only the mean of many is a prediction. A state's shares are of its weight inside VASP's PAW spheres, and another division would give other shares.", "zero_of_the_shifts": "The blank only adds HfO₂ to HfO₂, which should shift nothing, yet its vacuum step lies 0.26 ± 0.05 V from that of the stack with no layer, for an unknown cause. So the zero of these shifts is unsure by about that much, and those from the blank were mostly more negative than the measured ones.", "r2SCAN": {"vacuum_step_hafnia_less_silica_eV": -0.613, "slab_gap_eV": 2.556, "highest_filled_state_shares": {"Si": 0.0, "O": 0.92, "Hf": 0.05, "Yb": 0.01, "Hg": 0.02}, "lowest_empty_state_shares": {"Si": 0.01, "O": 0.42, "Hf": 0.04, "Yb": 0.05, "Hg": 0.48}, "threshold_shift_V": -0.806, "largest_force_left_eV_per_angstrom": 0.29, "dopants": {"Hg": {"effective_coordination_number": 2.77, "oxygen_bond_angstrom": 2.133, "share_of_its_oxygens_on_Si": 0.5, "share_of_its_oxygens_on_Hf": 0.4}, "Yb": {"effective_coordination_number": 5.83, "oxygen_bond_angstrom": 2.241, "share_of_its_oxygens_on_Si": 0.26, "share_of_its_oxygens_on_Hf": 0.79}}, "Si_O_Si_bridges": 44, "oxygens_on_one_Si": 9, "O_O_bonds": 0}, "structure_from_the_learned_potentials": {"cell_angstrom": [10.5, 10.5, 29.0], "elements": "Si O O Si Si Si Si O O Si Si O Si O O O O O O Si O O Si O O O O Si O Si O Si O O O O O O Si O O O Si O Si O Si Si O Si O Si Si O O Si O O O O O O O Si O Si O O O O O O O O O Hf Hf Hf O O O Hf O Hf O Hf O Hf Hf Hf O O O Hf O O Hf Hf O O Hf Hf O O O Hf O O Hf O O Hf O O O O O Hf Hf O O Hf O O Hf O O Hf Hf O O O O O O O O O O O Hf O O O Yb O O O Hg Yb Hg O O O Hg Yb Hg O O Yb O O", "tags": "000110000011010101110110011001011111011101001111100011011110010010101010121212222212222122112112112121211122111211212122112212222111211211211122111111111111111111", "positions_angstrom": [[0.76, 0.581, 5.912], [4.452, 4.374, 8.078], [8.65, 3.185, 6.802], [4.334, 3.373, 11.837], [8.929, 5.533, 10.063], [4.683, 7.5, 6.612], [5.706, 1.906, 6.005], [0.191, 9.733, 6.619], [2.17, 0.05, 5.26], [8.631, 1.666, 6.212], [5.304, 5.271, 14.576], [4.744, 7.767, 10.372], [9.533, 9.768, 7.762], [6.508, 1.401, 15.907], [4.379, 6.017, 5.999], [6.83, 8.373, 16.33], [1.183, 1.844, 6.838], [1.43, 0.467, 11.158], [8.145, 4.876, 11.359], [7.668, 10.342, 12.482], [5.341, 3.475, 5.74], [5.642, 10.111, 9.386], [7.279, 4.314, 12.641], [3.704, 10.429, 7.515], [3.813, 7.754, 7.968], [3.977, 9.922, 11.506], [10.279, 6.321, 10.614], [9.352, 4.511, 7.405], [2.787, 3.875, 6.102], [2.757, 5.629, 13.336], [4.206, 8.718, 5.622], [8.123, 7.371, 16.52], [10.178, 9.963, 9.288], [4.84, 3.699, 14.493], [5.935, 3.509, 12.108], [8.142, 9.498, 13.831], [7.197, 1.58, 5.462], [5.596, 5.42, 16.138], [3.329, 4.217, 9.188], [8.086, 3.671, 13.838], [8.646, 0.603, 7.455], [4.19, 3.442, 10.261], [1.56, 3.396, 7.049], [2.054, 3.38, 8.594], [3.435, 7.292, 9.492], [3.343, 4.54, 12.305], [0.962, 7.314, 11.186], [3.077, 0.728, 11.122], [2.038, 7.9, 10.08], [7.62, 7.162, 7.76], [9.89, 1.242, 5.219], [4.726, 0.668, 8.545], [5.281, 9.271, 10.753], [3.679, 1.882, 12.214], [8.622, 8.436, 7.758], [10.466, 10.123, 10.898], [7.791, 6.567, 9.36], [3.597, 1.145, 9.642], [3.134, 2.003, 15.416], [9.582, 4.357, 9.001], [0.354, 4.46, 6.77], [0.195, 8.678, 11.634], [4.675, 0.869, 5.285], [4.265, 4.461, 6.454], [9.066, 0.19, 11.619], [3.661, 10.243, 5.89], [3.032, 5.729, 9.658], [8.454, 5.859, 7.176], [1.783, 6.647, 12.46], [5.608, 1.663, 7.622], [6.476, 5.639, 13.403], [6.298, 7.531, 6.874], [10.471, 6.799, 18.393], [6.45, 1.56, 23.778], [7.48, 8.501, 19.728], [5.012, 1.559, 22.253], [5.256, 1.5, 14.406], [10.268, 5.054, 22.248], [6.125, 10.308, 21.966], [8.895, 5.053, 23.717], [3.599, 6.814, 21.773], [10.262, 1.558, 22.25], [8.468, 6.281, 15.383], [5.01, 8.56, 22.258], [3.597, 10.312, 21.77], [7.598, 10.307, 23.351], [8.857, 3.298, 21.765], [3.368, 6.635, 19.508], [7.6, 6.806, 23.351], [7.601, 3.303, 23.349], [7.298, 10.348, 18.004], [9.89, 0.048, 18.083], [3.639, 8.564, 23.73], [0.795, 4.909, 18.412], [4.773, 4.981, 20.03], [8.851, 6.808, 21.766], [3.373, 10.262, 19.604], [8.556, 10.367, 19.663], [1.198, 8.559, 23.778], [9.965, 5.026, 20.112], [2.348, 6.808, 23.355], [8.524, 3.372, 19.654], [6.134, 3.307, 21.957], [7.465, 1.661, 19.751], [2.203, 1.564, 20.046], [3.421, 3.268, 19.671], [0.884, 3.306, 21.958], [6.456, 5.054, 23.778], [0.775, 1.574, 18.657], [6.669, 9.281, 11.624], [9.322, 8.474, 16.717], [2.35, 3.306, 23.352], [4.689, 3.467, 17.963], [4.721, 8.659, 20.118], [0.877, 6.808, 21.965], [4.688, 10.229, 18.049], [0.875, 10.309, 21.964], [8.81, 6.816, 19.67], [2.346, 10.31, 23.354], [8.891, 8.558, 23.721], [2.581, 5.771, 17.678], [5.976, 8.689, 18.365], [3.641, 1.559, 23.727], [3.606, 3.305, 21.769], [6.056, 5.094, 18.276], [6.126, 6.809, 21.967], [1.204, 5.056, 23.778], [10.262, 8.559, 22.25], [5.017, 5.056, 22.254], [6.722, 1.028, 13.015], [7.73, 6.548, 17.882], [9.99, 8.69, 20.029], [8.847, 10.309, 21.764], [2.187, 4.96, 19.998], [4.703, 1.566, 20.011], [6.451, 8.558, 23.781], [2.252, 8.338, 19.337], [7.408, 3.549, 17.729], [1.198, 1.562, 23.779], [5.013, 6.89, 18.278], [0.594, 8.798, 18.116], [0.083, 4.708, 16.417], [3.644, 5.057, 23.723], [8.891, 1.553, 23.724], [6.0, 1.618, 18.125], [7.436, 5.114, 19.836], [9.606, 1.642, 15.638], [2.049, 3.137, 17.994], [1.131, 1.734, 15.4], [8.265, 10.4, 16.076], [0.733, 6.576, 15.661], [9.968, 1.498, 20.195], [4.104, 6.298, 14.046], [1.905, 10.466, 18.088], [7.426, 7.549, 13.692], [3.265, 4.042, 16.292], [3.109, 9.342, 15.438], [4.612, 10.186, 14.517], [2.023, 4.919, 14.568], [8.764, 3.718, 15.908], [9.992, 3.193, 18.274], [1.467, 8.486, 16.211]]}, "structure_after_r2SCAN": {"cell_angstrom": [10.5, 10.5, 29.0], "elements": "Si O O Si Si Si Si O O Si Si O Si O O O O O O Si O O Si O O O O Si O Si O Si O O O O O O Si O O O Si O Si O Si Si O Si O Si Si O O Si O O O O O O O Si O Si O O O O O O O O O Hf Hf Hf O O O Hf O Hf O Hf O Hf Hf Hf O O O Hf O O Hf Hf O O Hf Hf O O O Hf O O Hf O O Hf O O O O O Hf Hf O O Hf O O Hf O O Hf Hf O O O O O O O O O O O Hf O O O Yb O O O Hg Yb Hg O O O Hg Yb Hg O O Yb O O", "tags": "000110000011010101110110011001011111011101001111100011011110010010101010121212222212222122112112112121211122111211212122112212222111211211211122111111111111111111", "positions_angstrom": [[0.76, 0.581, 5.912], [4.452, 4.374, 8.078], [8.65, 3.185, 6.802], [4.338, 3.42, 11.876], [8.931, 5.569, 9.998], [4.683, 7.5, 6.612], [5.706, 1.906, 6.005], [0.191, 9.733, 6.619], [2.17, 0.05, 5.26], [8.631, 1.666, 6.212], [5.126, 5.188, 14.155], [4.713, 7.73, 10.362], [9.533, 9.768, 7.762], [6.363, 1.358, 15.535], [4.379, 6.017, 5.999], [6.492, 8.181, 15.942], [1.183, 1.844, 6.838], [1.414, 0.519, 11.138], [8.248, 4.937, 11.318], [7.622, 10.41, 12.308], [5.341, 3.475, 5.74], [5.635, 10.084, 9.35], [7.234, 4.289, 12.416], [3.704, 10.429, 7.515], [3.813, 7.754, 7.968], [3.964, 9.912, 11.443], [10.24, 6.452, 10.437], [9.352, 4.511, 7.405], [2.787, 3.875, 6.102], [2.59, 5.604, 13.085], [4.206, 8.718, 5.622], [7.831, 7.259, 16.109], [10.208, 9.988, 9.247], [4.682, 3.638, 13.695], [5.996, 3.554, 11.684], [8.102, 9.614, 13.659], [7.197, 1.58, 5.462], [5.262, 5.053, 15.733], [3.332, 4.198, 9.207], [7.97, 3.584, 13.618], [8.646, 0.603, 7.455], [4.127, 3.367, 10.263], [1.56, 3.396, 7.049], [2.054, 3.38, 8.594], [3.405, 7.282, 9.468], [3.14, 4.555, 12.013], [0.893, 7.41, 11.068], [3.069, 0.738, 11.081], [2.019, 7.955, 10.006], [7.62, 7.162, 7.76], [9.89, 1.242, 5.219], [4.726, 0.668, 8.545], [5.253, 9.235, 10.7], [3.687, 1.846, 12.185], [8.622, 8.436, 7.758], [10.452, 10.205, 10.848], [7.742, 6.572, 9.336], [3.578, 1.125, 9.603], [3.112, 1.964, 15.056], [9.582, 4.357, 9.001], [0.354, 4.46, 6.77], [0.15, 8.761, 11.583], [4.675, 0.869, 5.285], [4.265, 4.461, 6.454], [9.025, 0.291, 11.48], [3.661, 10.243, 5.89], [2.988, 5.734, 9.59], [8.454, 5.859, 7.176], [1.631, 6.701, 12.343], [5.608, 1.663, 7.622], [6.355, 5.592, 13.125], [6.298, 7.531, 6.874], [10.203, 6.687, 17.986], [6.099, 1.441, 23.293], [7.174, 8.318, 19.201], [4.661, 1.44, 21.767], [5.015, 1.32, 14.104], [9.916, 4.935, 21.763], [5.773, 10.189, 21.48], [8.544, 4.934, 23.231], [3.247, 6.695, 21.288], [9.911, 1.439, 21.764], [8.304, 6.353, 14.856], [4.658, 8.441, 21.773], [3.245, 10.193, 21.285], [7.246, 10.188, 22.865], [8.505, 3.18, 21.28], [3.078, 6.523, 19.042], [7.249, 6.687, 22.866], [7.25, 3.184, 22.863], [6.955, 10.217, 17.594], [9.56, -0.038, 17.635], [3.288, 8.445, 23.245], [0.48, 4.809, 17.973], [4.449, 4.883, 19.593], [8.499, 6.69, 21.281], [3.045, 10.151, 19.134], [8.227, 10.235, 19.209], [0.847, 8.44, 23.292], [9.643, 4.881, 19.631], [1.996, 6.69, 22.87], [8.209, 3.235, 19.215], [5.782, 3.188, 21.472], [7.16, 1.524, 19.323], [1.875, 1.461, 19.558], [3.085, 3.146, 19.231], [0.533, 3.187, 21.472], [6.105, 4.936, 23.293], [0.449, 1.472, 18.182], [6.69, 9.2, 11.509], [8.984, 8.374, 16.44], [1.998, 3.187, 22.866], [4.39, 3.349, 17.597], [4.397, 8.542, 19.634], [0.525, 6.689, 21.479], [4.343, 10.117, 17.58], [0.523, 10.19, 21.479], [8.497, 6.678, 19.196], [1.994, 10.191, 22.869], [8.54, 8.439, 23.236], [2.288, 5.695, 17.247], [5.64, 8.588, 17.897], [3.289, 1.44, 23.242], [3.254, 3.186, 21.284], [5.771, 4.953, 17.903], [5.774, 6.69, 21.482], [0.852, 4.937, 23.292], [9.91, 8.44, 21.765], [4.665, 4.937, 21.769], [6.514, 1.0, 12.691], [7.516, 6.27, 17.377], [9.662, 8.586, 19.56], [8.496, 10.19, 21.278], [1.876, 4.848, 19.528], [4.369, 1.436, 19.559], [6.1, 8.439, 23.296], [1.956, 8.225, 18.868], [7.087, 3.39, 17.384], [0.847, 1.443, 23.294], [4.747, 6.744, 17.815], [0.279, 8.68, 17.698], [-0.217, 4.639, 16.003], [3.293, 4.938, 23.238], [8.539, 1.434, 23.238], [5.695, 1.504, 17.719], [7.127, 4.996, 19.434], [9.553, 1.518, 15.303], [1.732, 3.047, 17.527], [1.084, 1.601, 15.014], [8.132, 10.356, 15.785], [0.371, 6.502, 15.18], [9.649, 1.389, 19.716], [3.958, 6.276, 13.745], [1.57, 10.349, 17.647], [7.299, 7.603, 13.292], [3.03, 4.024, 15.987], [2.854, 9.158, 15.082], [4.462, 10.003, 14.282], [1.882, 4.852, 14.301], [8.572, 3.468, 15.647], [9.66, 3.073, 17.799], [1.101, 8.418, 15.764]]}, "run_times": ["melt and quench of 2 cells with the learned potential PET-MAD, 64 runs (162 atoms): 2,066 to 5,110 s each on 4 vCPUs (AMD EPYC, Intel Xeon).", "r²SCAN relaxation in VASP, 114 runs (162 atoms): 1,235 to 19,064 s each on 16 vCPUs (AMD EPYC, Intel Xeon).", "HSE06 single point in VASP, 3 runs (162 atoms): 1,603 to 1,974 s each on 16 vCPUs (AMD EPYC)."]}